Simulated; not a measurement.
{"formula": "Mg2Pb", "space_group": "Fm-3m", "property": "the band gap in LAK, TASK, mTASK or HLE17, semilocal stand-ins for a hybrid", "method": {"name": "a meta-GGA made for gaps, starting from the crystal as relaxed in r²SCAN", "program": "VASP 6.6.1", "settings": {"functional": "HLE17"}, "run_in": "HLE17", "in_general": "Each meta-GGA is self-consistent on the ground state's structure and magnetic order, without spin–orbit coupling. In our tests against measured gaps, mean errors for s–p semiconductors and wide-gap insulators were: TASK +0.1 and −0.5 eV, mTASK +0.4 and +0.5, LAK −0.2 and −2.4, HLE17 −0.3 and −1.7, and r²SCAN −0.6 and −2.5. All were low for oxides with empty d shells, and TASK averaged −0.7 in oxides and fluorides. VASP gives the levels, and our own scripts find the band edges. Any check in GPAW calls Libxc through a wrapper of our own for LAK and HLE17, and makes some of its PAW files afresh.", "caveats": ["HLE17's authors scaled its exchange and correlation empirically, partly to match semiconductors' measured band gaps, and this crystal may have been among those used."]}, "values": {"band_gap_in_HLE17_in_eV": 0.17, "excess_of_the_least_direct_gap_over_the_band_gap_in_HLE17_in_eV": 0.28}, "structure": {"cell": {"a": 6.828}, "sites": [["Mg", "8c", 0.25, 0.25, 0.25], ["Pb", "4a", 0, 0, 0]], "relaxed_in": "r²SCAN", "starting_structure": "a measured one from the Crystallography Open Database"}, "notes_on_the_results": {"notes": ["Band gap in HLE17, by VASP, on the structure that r²SCAN gave: 0.17 eV, indirect, from Γ to X. The least direct gap is 0.45 eV, at Γ.", "Band gap in r²SCAN itself, by our DFT code in the ground state: 0.26 eV, indirect, from Γ to X."]}, "run_times": {"this_calculation": ["VASP, HLE17 ground state and band-edge search (3 atoms, 6×6×6 k-mesh): 73 s on 16 vCPUs (Intel Xeon)."]}}